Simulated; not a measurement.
{"formula": "SrTi2O5", "space_group": "Cmcm", "property": "refractive index and optical absorption", "method": {"name": "r²SCAN by independent particles, moved to HSE06's gap, without excitons, local fields, phonons or spin–orbit coupling", "program": "dft", "known_error": "In our tests on 54 crystals with direct gaps over 1.2 eV, it missed the refractive index measured below the gap by 3% on average, while Abbe numbers were about a quarter too high, and absorption near the edge was often only half the measured."}, "notes": ["The onsets share the error of HSE06's gap. In our tests on 25 oxides of early transition metals to which it gave 2 to 4 eV, HSE06 missed the measured gap, mostly an edge of absorption, by 0.4 eV on average, and was usually too wide.", "The remaining notes are on the crystal's structure and ground state.", "The gap in r²SCAN is typically 20 to 30% too narrow, by our tests."], "caution": "The crystal's structure or ground state is in some doubt; see the notes after the results.", "values": {"refractive_index_at_long_wavelengths": 2.18, "electronic_permittivity": 4.75, "refractive_index_at_589_nm": 2.25, "refractive_index_at_589_nm_by_polarisation": {"along a": 2.23, "along b": 2.23, "along c": 2.3}, "birefringence_at_long_wavelengths": 0.055, "birefringence_at_589_nm": 0.063, "abbe_number": 21, "onset_of_direct_absorption_at_1_per_μm_eV": 4.0, "onset_above_band_gap_eV": 0.08, "onset_of_direct_absorption_at_10_per_μm_eV": 4.55, "direct_absorption_at_589_nm_per_μm": 0, "efficiency_of_an_ideal_solar_cell_0.5_μm_thick_by_direct_absorption_percent": 0.0}, "structure": {"cell": {"a": 3.873, "b": 10.052, "c": 10.027}, "sites": [["Sr", "4c", 0, 0.0734, 0.25], ["Ti", "8f", 0, 0.3614, 0.059], ["O", "4c", 0, 0.3181, 0.25], ["O", "8f", 0, 0.1734, 0.5327], ["O", "8f", 0, 0.4581, 0.6104]], "relaxed_in": "r²SCAN", "starting_structure": "a calculated one from the Alexandria database"}, "ground_state": {"method": "r²SCAN", "program": "dft", "energy_above_hull_meV_per_atom": 65, "magnetic_order": "none"}, "notes_on_the_results": {"notes": ["Every transition is moved up by 1.16 eV, which makes the least direct gap 3.93 eV, as in HSE06. That is also its band gap, to within 0.02 eV.", "The transition across r²SCAN's least direct gap, at Γ, is forbidden or nearly so: its Kane energy 2|p|²/m is under 0.01 eV. The first transition at that point whose mean Kane energy is 1 eV or more lies 0.59 eV higher.", "Some polarisation reaches 1 per μm at 3.94 eV, and at 4.47 eV all of them do, a spread of 0.53 eV. By axis, it is first reached at 3.94 eV along a, 4.47 eV along b and 4.42 eV along c.", "Up to 11 eV, the mean ε₂, smoothed, has peaks of 7.6 at 5.5 eV and 5.5 at 8.0 eV.", "The remaining notes are on the crystal's structure and ground state.", "Another structure of this formula, one built by analogy with a form of BaTi₂O₅, in space group C2, lies 53 meV per atom below the crystal."]}, "run_times": {"this_property": ["HSE06 single point with band energies (16 atoms, 81 k-points, bands at 9 k-points): 32 s on 16 vCPUs (Intel Xeon).", "r²SCAN single point with independent-particle optics, 2 runs (16 atoms, 80 k-points): 23 s (1 k-point for the optics, 55 empty bands) and 4.6 min (75 empty bands) on 4 vCPUs (AMD EPYC).", "Together these used 28 vCPU-minutes."]}}